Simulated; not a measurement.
{"formula": "BaNi3Cu2", "space_group": "P6/mmm", "property": "optical response and colour of a metal", "method": {"name": "r²SCAN", "program": "dft", "known_error": "In our tests on 21 metals, its reflectance near 633 nm missed the measured one by 4 percentage points in the median, but by 19 to 28 in copper, TiN and AuAl₂, and in an earlier test by 38 in VN."}, "notes": ["The spectrum is that of independent particles, without local fields or spin–orbit coupling. The free electrons' damping isn't calculated, but taken as 0.1 eV. The transitions between bands are smeared by 0.1 eV, and their lifetimes, which would smooth peaks and dips, are left out.", "A reflectance is a flat surface's at normal incidence, and the colour is that of its mirror reflection in daylight. They and ε are means over polarisations. The film is free-standing and has that mean ε, and the sunlight is AM1.5G. The sphere is far smaller than the wavelength, and a value for a range is a mean over photon energy.", "r²SCAN puts the filled d bands of Cu too high, so any transitions from them begin too low, in a true metal by some tenths of an eV. These are the figures of the magnetic order that is given, and can change much with that order. The plasma energy and colour can be far off if the moments are false.", "The lowest plasmon is taken as the first energy at which ε₁ rises through zero with an ε₂ under 2, or under 5 if that zero is sharp. The strongest peak of energy loss can lie far higher."], "caution": "The crystal's structure or ground state is in some doubt; see the notes after the results.", "values": {"unscreened_plasma_energy_of_free_electrons_eV": 3.02, "least_unscreened_plasma_energy_over_polarisations_eV": 2.65, "polarisation_of_plasmon_and_onset": "along c", "lowest_plasmon_eV": 7.38, "interband_onset_eV": null, "reflectance_percent": {"450 nm": 52, "550 nm": 56, "633 nm": 58, "650 nm": 57}, "permittivity_at_633_nm": {"ε1": -0.59, "ε2": 22}, "interband_ε2": {"0.5 eV": 31, "0.75 eV": 38, "1 eV": 42, "1.25 eV": 31, "1.5 eV": 25, "2 eV": 22, "3 eV": 13, "5 eV": 5.4}, "plasmonic_quality_−ε1/ε2_at_633_nm": 0.03, "colour_CIELAB": {"L*": 79, "a*": 1, "b*": 4, "C*": 4}, "sunlight_absorbed_by_an_opaque_piece_percent": 43, "daylight_through_a_10_nm_film_percent": 24, "width_of_hyperbolic_range_eV": 0.0, "absorption_of_a_small_sphere_in_water_um2_per_um3": {"400 to 700 nm": 16, "700 to 1350 nm": 4.6}, "mean_interband_ε2_from_800_to_2500_nm": 35}, "structure": {"cell": {"a": 5.213, "c": 3.907}, "sites": [["Ba", "1a", 0, 0, 0], ["Ni", "3g", 0.5, 0, 0.5], ["Cu", "2c", "1/3", "2/3", 0]], "relaxed_in": "r²SCAN", "starting_structure": "a calculated one from the Alexandria database"}, "ground_state": {"method": "r²SCAN", "program": "dft", "energy_above_hull_meV_per_atom": 93, "magnetic_order": "ferromagnetic", "kind_of_order_is_decided_in_this_method": false}, "notes_on_the_results": {"notes": ["The free electrons' plasma energy is 3.02 eV (2.7 across c and 3.6 along c). The plasmon is given for light polarised along c, where the crystal conducts best. That polarisation's ε₁ first rises through zero at 0.51 eV, but with an ε₂ of 37 that is too damped to count as a plasmon. The lowest zero that is sharp, or has little loss, is the plasmon at 7.38 eV. By axis, the lowest plasmons are: none under 8 eV (a zero at 0.44 eV is too damped) across c and 7.38 eV (a zero at 0.51 eV is too damped) along c.", "Up to 8 eV, the mean ε₂ of the transitions between bands has a local peak of 42 at 0.9 eV. For light polarised along c, the ε₂ of the transitions between bands is already over 1 at 0.3 eV, the lowest energy that is looked at, so no onset is given. A clear window, in which it stays under 1 just above the plasmon, is looked for only where the plasmon lies under 5 eV.", "At 633 nm, by axis, ε is 3.8 + 24i across c and −9.3 + 18i along c. Depending on the polarisation, it reflects 54% across c and 64% along c, a contrast of 10 points.", "The absorption of a small sphere of it in water has no strong, clear peak between 0.5 and 5 eV, but rises to 86 μm² per μm³ by 5 eV. The sphere's plasmon needs ε₁ near −3.5 and a small ε₂.", "From 1.04 eV to 2.13 eV, ε₁ is negative for one polarisation and positive for another, and that is the widest of several such stretches. But to count as hyperbolic it has to be larger in size than ε₂ in both, and no such range is 0.05 eV wide. Within that stretch it comes nearest at 1.60 eV, where ε is 7.3 + 22i across c and −12 + 26i along c.", "The remaining notes are on the crystal's structure and ground state.", "The magnetic order is undecided, since the lowest states are too close to rank with confidence. DFT often gives a metal weak moments that the real one lacks, so this one's may not be real."]}, "run_times": {"this_property": ["r²SCAN single point with independent-particle optics (6 atoms, 1,400 k-points, 101 bands, k·p interpolation between the k-points, spin-polarised): 2.5 min on 4 vCPUs (AMD EPYC)."]}}